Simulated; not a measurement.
{"formula": "Nb8Ga", "space_group": "Fmmm", "property": "plasma frequency and Fermi velocity", "method": {"name": "r²SCAN", "program": "The DFT code and BoltzTraP2 26.3.1", "known_error": "In our tests on 28 metals, its plasma frequencies missed the measured ones by 13% in the median and were mostly too high, most of all in the magnets Fe and FeSn, at 1.7 and 2.6 times the measured."}, "notes": ["BoltzTraP2 interpolated the bands from 4445 irreducible k-points. The sums over the Fermi surface are at 300 K, without spin–orbit coupling. The plasma frequency is Drude's, unscreened. All electrons are taken to have one mean free path λ, which isn't calculated. Correlations that make electrons heavier are left out."], "values": {"plasma_frequency_eV": 3.72, "rms_fermi_velocity_1e5_m_per_s": 3.29, "resistivity_times_mean_free_path_1e-16_ohm_m2": 12.5, "lowest_plasma_frequency_eV": 3.24, "highest_plasma_frequency_eV": 3.95, "resistivity_times_mean_free_path_along_best_axis_1e-16_ohm_m2": 11.3, "resistivity_times_mean_free_path_along_worst_axis_1e-16_ohm_m2": 15.3}, "structure": {"cell": {"a": 4.608, "b": 9.84, "c": 14.074}, "sites": [["Nb", "8h", 0, 0.3296, 0], ["Nb", "8i", 0, 0, 0.3381], ["Nb", "16m", 0, 0.1649, 0.1658], ["Ga", "4a", 0, 0, 0]], "relaxed_in": "r²SCAN", "starting_structure": "a calculated one from the Alexandria database"}, "ground_state": {"method": "r²SCAN", "program": "dft", "energy_above_hull_meV_per_atom": 67, "magnetic_order": "none"}, "notes_on_the_results": {"notes": ["The plasma frequency is 3.95 eV along b, 3.93 along a and 3.24 along c, with a root mean square of 3.72. On their own k-mesh, these sums have 0.87 states per eV and atom at the Fermi level.", "The resistivity times λ is 11.3 × 10⁻¹⁶ Ω m² along b, 11.7 along a and 15.3 along c, with a harmonic mean of 12.5."]}, "run_times": {"this_property": ["r²SCAN single point with band energies (9 atoms, 324 k-points, bands at 90 k-points): 18 s on 4 vCPUs (AMD EPYC).", "r²SCAN single point with band energies, 11 runs (9 atoms, 324 k-points): from 10 s (bands at 240 k-points) to 30 s (bands at 1,481 k-points) on 16 vCPUs (AMD EPYC), summing to 3.5 min.", "BoltzTraP2, band interpolation and Boltzmann transport, 4 runs (9 atoms): from 4 s (7 bands, 90 irreducible k-points) to 20 s (8 bands, 1,632 irreducible k-points) on 4 vCPUs (AMD EPYC), summing to 35 s.", "BoltzTraP2, band interpolation and Boltzmann transport (9 atoms, 8 bands, 4,445 irreducible k-points): 60 s on 32 vCPUs (Intel Xeon).", "Together these used 91 vCPU-minutes."]}}